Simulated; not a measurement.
{"formula": "W2MoSe2S4", "space_group": "P-6m2", "property": "point defect", "of": {"defect": "N on S's site", "site": ["S", "2h", "1/3", "2/3", 0.4058]}, "method": {"name": "r²SCAN+rVV10 supercell at one k-point, searched from several starting structures in PBEsol, corrected for its size, and set against HSE06's band edges", "program": "VASP 6.6.1, with our DFT code for the band edges and the permittivity, and pydefect 0.10.1 for the correction", "known_error": "Twenty-four acceptors' levels were 0.26 eV from measured ones on average, and mostly too deep; formation energies were 0.5 eV off for Schottky and Frenkel pairs, nearly all in halides, and a like calculation of neutral oxygen vacancies was 0.8 eV off."}, "notes": ["N₂ is taken as no richer than at 1000 K and 1 bar, and all else is at 0 K.", "Only the nearest neighbours are listed, so longer bonds may be left out.", "The remaining notes are on the crystal's structure and ground state.", "The gap in r²SCAN+rVV10 is typically 20 to 30% too narrow, by our tests."], "caution": "Some of these results are doubtful; see the notes after them.", "structure": {"cell": {"a": 3.21, "c": 19.655}, "sites": [["W", "2g", 0, 0, 0.327], ["Mo", "1c", "1/3", "2/3", 0], ["Se", "2g", 0, 0, 0.086], ["S", "2h", "1/3", "2/3", 0.2481], ["S", "2h", "1/3", "2/3", 0.4058]], "relaxed_in": "r²SCAN+rVV10", "starting_structure": "a calculated one from the Alexandria database"}, "values": {"host_band_gap_eV": 1.48, "stable_charges": [0, -1], "transition_levels": [{"charges": "0/-1", "above_valence_band_eV": 0.34, "below_conduction_band_eV": 1.14}], "formation_energy_with_fermi_level_at_valence_band_top_eV": {"0": 1.52, "-1": 1.86}, "formation_energy_with_fermi_level_in_mid_gap_eV": 1.12, "growth_for_these_energies": {"favours_the_defect": "most", "chemical_potentials_from_elements_at_0_K_eV": {"N": -1.03, "S": -1.36}, "in_equilibrium_with": ["the phases into which the crystal would decompose, in its place", "N₂ gas at 1000 K and 1 bar", "solid WS₂ from the Materials Project", "solid WN from OQMD"]}, "unpaired_electrons": {"0": 1, "-1": 0}}, "ground_state": {"method": "r²SCAN+rVV10", "program": "our DFT code", "energy_above_hull_meV_per_atom": 20, "magnetic_order": "none"}, "notes_on_the_results": {"notes": ["Charges from +1 to −1 were calculated, in a supercell of 81 atoms whose images lie 9.6 Å apart. There, at one mean-value k-point, away from Γ, VASP relaxed eight defect structures with PBEsol, and then, with r²SCAN+rVV10, the best at each charge that the defect held. A relaxation stops, often at its first step in the second functional, once it is predicted to gain under 4 meV more in the first or 8 meV in the second, and that gain is counted. One that runs out of steps may have up to 50 meV left. The size correction (after Kumagai and Oba) uses a static permittivity of 5.1 to 14.0 by axis. Of two sites it is on the one that is lowest at a charge of −1, by 0.02 eV in PBEsol. Its other charges were started only there, and on another site its levels may differ.", "Aligned by the mean electrostatic potential, HSE06's valence-band top lies 0.23 eV below r²SCAN+rVV10's, and its conduction-band bottom 0.12 eV above r²SCAN+rVV10's, whose gap is 1.13 eV with the supercell's settings. These values leave out spin–orbit coupling, which narrows the ground state's gap by 0.05 eV. Unless it is said below, a deep level stays put while those edges move, so its depth changes by that edge's shift.", "At a charge of 0 the hole has a wide orbital made of the band's own states, so that hole's energy is counted from the valence-band top, and moves with it from r²SCAN to HSE06.", "At a charge of −1, it has 3 W at 2.04 Å, where S had 3 W at 2.42 Å, and lies 0.5 Å off the site. At a charge of 0, with one unpaired electron and 53% of the atoms' spin on three W and one N, it has 3 W at 2.03 Å, where S had 3 W at 2.42 Å, and lies 0.5 Å off the site.", "These energies put the crystal 20 meV per atom above its competing phases of other formulas, which is within the functional's error, so it is taken as level with them, which narrows the chemical potentials' range or fixes them.", "The following capture's numbers are only for information, and aren't settled, since a carrier has a wide orbital, which so small a cell confines. At a charge of 0 the defect can capture an electron from the conduction-band bottom, which frees 1.14 eV. The atoms then move, by 0.4 amu^½ Å in mass-weighted distance, and give 0.02 eV to phonons, so the emission peaks at 1.11 eV. They relax too little within the cell for the phonons' energy to be told from noise, but by a classical estimate the band is 0.08 eV wide at half its height at 300 K. As it came, that energy is 50 meV, for a Huang–Rhys factor of 0.5, which is only for information. The two states' parabolas cross 12.7 eV up, which is the classical barrier to capture without light. Any error in HSE06's gap passes into these energies.", "These further numbers aren't settled. A state at a charge of +1 isn't counted, since some of the charge is in a band. If it is counted, then by r²SCAN+rVV10's own states, at +1, 0 and −1, (+1/0) lies 0.04 eV above the valence-band top. A carrier in a wide orbital is counted from its band edge there, and moves with it from r²SCAN to HSE06. The energy of a hole in a wide orbital depends on the cell. At its one k-point, the perfect crystal's highest filled level lies 0.21 eV below the valence-band top. At a charge of 0 the search for a trapped hole found one that is bound by 0.56 eV, but only 13% of it lies on its leading atom. The distortion that traps the hole costs 0.06 eV, so that its light would peak at 0.86 eV."]}, "run_times": {"this_property": ["Our DFT code, r²SCAN single point, 2 runs (9 atoms): 16 s (98 k-points) and 18 s (288 k-points) on 4 vCPUs (AMD EPYC).", "Our DFT code, r²SCAN single point with band energies, 3 runs (9 atoms, 98 k-points): from 13 s (bands at 28 k-points) to 22 s (bands at 67 k-points) on 4 vCPUs (AMD EPYC), summing to 48 s.", "Our DFT code, HSE06 single point with band energies (9 atoms, 162 k-points, bands at 1 k-point): 62 s on 16 vCPUs (Intel Xeon).", "Our DFT code, r²SCAN single point with band energies (9 atoms, 162 k-points, bands at 4 k-points): 8 s on 4 vCPUs (Intel Xeon).", "Our DFT code, r²SCAN DFPT Γ-point phonons, permittivity and Born charges with their ground state (9 atoms, 200 k-points, further k-points of its own for the field's response): 52 s on 16 vCPUs (Intel Xeon).", "pydefect, finite-size charge corrections, 17 runs: 2 to 6 s each on 4 vCPUs (AMD EPYC), summing to 56 s.", "Its runs, timed or not, include those on the perfect crystal, and any on an element, but not those behind its hull of competing phases."]}}